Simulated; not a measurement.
{"formula": "VO2F", "space_group": "P2_12_12_1", "property": "elastic stiffness", "method": {"name": "r²SCAN, from the stresses under small strains with the atoms relaxed, at 0 K", "program": "dft", "known_error": "In our tests of r²SCAN on semiconductors and insulators without moments, the bulk modulus was typically 6% from the measured one (167 crystals), and the shear modulus 4%, mostly too high (57)."}, "notes": ["The remaining notes are on the crystal's structure and ground state.", "In our tests on thirteen oxides of pentavalent V, the gap in r²SCAN was from 13% narrower than the measured one to 30% wider, and more often wider."], "caution": "Some of these results are doubtful; see the notes after them.", "structure": {"cell": {"a": 4.906, "b": 5.057, "c": 8.675}, "sites": [["V", "4a", 0.12, 0.1324, 0.127], ["O", "4a", 0.0948, 0.6506, 0.5168], ["O", "4a", 0.0706, 0.3815, 0.2516], ["F", "4a", 0.1165, 0.1058, 0.6196]], "relaxed_in": "r²SCAN", "starting_structure": "a calculated one from the Materials Project"}, "values": {"bulk_modulus_GPa": null, "shear_modulus_GPa": null, "young_modulus_GPa": null, "poisson_ratio": null, "elastically_stable": null, "elastic_constants_GPa": null, "density_g_per_cm3": 3.15}, "ground_state": {"method": "r²SCAN", "program": "dft", "energy_above_hull_meV_per_atom": 48, "magnetic_order": "none"}, "notes_on_the_results": {"notes": ["A strain of about 1% moves atoms by up to 0.65 Å, and that cell ends about 7 meV per atom below the relaxed crystal. So the crystal is unstable, or only a small barrier keeps it from a lower structure, and there are no reliable elastic constants. Atoms of the site O1, counting that element's sites in the structure's order, move furthest, one of them roughly along [1−10], under the strain ε₃ = +1%, ε₆ = −1.5% (x along a and y in the plane of a and b).", "A linear fit to the stresses all the same gives, in GPa, C₁₁ = 43.0, C₁₂ = 29.4, C₁₃ = −17.7, C₂₂ = 46.9, C₂₃ = −65.2, C₃₃ = −1.1, C₄₄ = 27.1, C₅₅ = 17.8, C₆₆ = −24.2 (atoms relaxed under strains of about 1%, x along a and y in the plane of a and b). By those the crystal would be mechanically unstable, but such a fit can't show that it is. These numbers may be far off, and don't count as results.", "That fit includes the lower structure's stress, so its numbers aren't this crystal's.", "The remaining notes are on the crystal's structure and ground state.", "Another structure of this formula, one from the Materials Project in space group Cc, lies 44 meV per atom below the crystal."]}, "run_times": {"this_property": ["r²SCAN relaxation in a fixed cell for the elastic constants, 6 runs (16 atoms, 90 k-points): from 29 s to 69 s (both of those: 14 steps) on 16 vCPUs, summing to 4.0 min."]}}